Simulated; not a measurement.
{"step": "HCN* → CH* + N*", "face": "CoSi(100)", "about": "Part of a network of reactions for the thermal atomic layer deposition of CoSi on itself. The slab was cut from the crystal at rev-vdW-DF2's lattice (a = 4.419 Å), and is 7.5 Å thick, with its lowest 50% of atoms held and Co and Si outermost. In rev-vdW-DF2 it had the lowest surface energy, by only 1 to 3%, of 29 endings of 6 low-index faces that aren't polar, each in its smallest cell, at chemical potentials midway between those of the film's equilibria with its two neighbouring solids. In rev-vdW-DF2's tests of this slab with Cl, CO and an adatom, a finer k-mesh than the energies' moved an energy of adsorption by up to 0.008 eV (0.5%), a wider cell (where the site was the same) by 0.005 eV (0.3%), and more held layers by 0.01 eV (0.7%), where the percentages are of those energies' mean size. The clean slab has no moment in rev-vdW-DF2, but r²SCAN+rVV10 has a magnetic state that is 20 meV an atom lower, which isn't used.", "method": "Plane-wave PAW DFT in our DFT code. rev-vdW-DF2 made the structures and vibrations, from starts that learned potentials proposed, and r²SCAN+rVV10, optB88-vdW and RPBE are single points on those structures. optB88-vdW is close kin to rev-vdW-DF2, so their agreement shows little, and RPBE has no dispersion, so it binds large fragments too weakly. A star marks what is adsorbed. Each fragment is alone in its cell on a clean face, where a film that grows is crowded and rough. Energies are electronic, with no zero-point energy unless they say so. The slab is Co48Si48, with its lowest 48 atoms held, in a cell of 1.17 nm² by 22.5 Å, with a dipole correction. Its k-mesh is 2×2 shifted for structures and 3×3 for energies, which are extrapolated from a Gaussian smearing of 0.2 eV. Each energy had a search for lower electronic states. rev-vdW-DF2's also tested for a magnet, and the other methods have spin only where it found one. Wavenumbers are with the slab held still, so by the reduced mass the stretch of a bond to one of its atoms is too low, by up to about half where that atom is much the lighter. Reactants and products are each at their lowest found, and apart, from runs that aren't among those timed here. Free molecules and solids were relaxed in rev-vdW-DF2 too, in cells and meshes of their own, and each method has one cutoff for them and the slab. Atoms count as bonded within 1.22 times the sum of their covalent radii plus 0.1 Å, and hollows of different stacking aren't told apart.", "search": "The learned potential PET-MAD began 18 scans and 40 guesses with the bonds half made, and refined the lowest, which it also tried at 24 other places. Another learned potential climbed from 32 copies of the lowest tops. DFT tried 2 of the lowest paths, and a lower one may exist. Moves between sites and conformers are taken to be faster than the step. One calculator jumped between all these structures, which is the likely cause of any warning on its trajectory's energy.", "known_errors": ["Against 15 barriers of small molecules on Ru, Rh, Ir and NiAl, derived from measurements (three are those of functionals that match molecular beams, one of them RPBE), the mean absolute error was 0.41 eV (46% of the mean size) in rev-vdW-DF2, 0.50 (55%) in r²SCAN+rVV10, 0.35 (39%) in optB88-vdW and 0.16 (18%) in RPBE. On average rev-vdW-DF2 put the 7 from the gas 0.56 eV (77%) too low, the 5 splittings on the surface 0.29 eV (31%) too low and the 3 recombinations 0.28 eV (22%) too high. In rev-vdW-DF2, 29 differences between them of over 0.2 eV (0.87 on average) were 58% off, and 86% had the right sign. So rev-vdW-DF2 missed our pass mark (0.2 eV and 25%, with differences under 50% off and 85% right in sign). RPBE met it. Trends between faces are barely tested. No measured case had a halogen, a precursor or a large ligand, or was on Mo or a silicide.", "A random 162 steps were searched again on PET-MAD alone, about three times as hard and from another seed. In rev-vdW-DF2 its top was over 0.1 eV lower (about 14% of a typical barrier) in 24, and that much higher in 11. Only 10 of the lower ones were converged saddles that lead to the products, and those were at most 0.5 eV lower.", "As a test of the program alone, VASP made r²SCAN+rVV10 single points on the same structures for 1099 steps of smaller fragments without spin. Its barriers differed from our DFT code's by a mean 0.004 eV (0.6% of their mean size), and by at most 0.03."], "outcome": "The top is a saddle that was converged on DFT's forces, with a negative curvature along its mode. DFT relaxations from its two sides gave the structures before and after it. Those could stop at 0.05 eV/Å, so either may be a shelf and no true minimum.", "top_above_the_reactants_eV": {"rev-vdW-DF2": 1.28, "r²SCAN+rVV10": 1.29, "optB88-vdW": 1.33, "RPBE": 1.6, "range": "0.32 eV, 23% of their mean size (0.05 eV without RPBE)"}, "top_above_the_free_molecule_eV": {"rev-vdW-DF2": 0.02, "r²SCAN+rVV10": -0.2, "optB88-vdW": 0.12, "RPBE": 0.93, "range": "1.13 eV, 356% of their mean size (0.32 eV without RPBE)", "signs": "differ"}, "reaction_energy_eV": {"rev-vdW-DF2": 0.1, "r²SCAN+rVV10": -0.09, "optB88-vdW": 0.06, "RPBE": 0.36, "range": "0.45 eV, 295% of their mean size (0.19 eV without RPBE)", "signs": "differ"}, "rates": {"about": "By transition-state theory, at kT/h over the highest in free energy of the top and the two sides, with no tunnelling, diffusion or count of equivalent paths. Where two fragments meet, a constant is per site, and is to be multiplied by both coverages. The adsorbate's atoms vibrate harmonically on a rigid slab, with imaginary modes and those under 50 cm⁻¹ raised to that, which understates the entropy of what is loosely bound.", "°C": [200, 300, 400], "forward": {"rev-vdW-DF2_zero_point_change_to_the_top_eV": -0.05, "rev-vdW-DF2_prefactor_over_the_top_at_300_°C_per_s": "2.4e+12", "log10_rate_constant_per_s": {"rev-vdW-DF2": [-0.8, 1.5, 3.2], "r²SCAN+rVV10": [-0.8, 1.5, 3.2], "optB88-vdW": [-1.3, 1.1, 2.8], "RPBE": [-4.1, -1.2, 0.8], "range": [3.3, 2.7, 2.4], "range_without_RPBE": [0.5, 0.4, 0.4]}}, "backward": {"rev-vdW-DF2_zero_point_change_to_the_top_eV": -0.04, "rev-vdW-DF2_prefactor_over_the_top_at_300_°C_per_s": "7.6e+12", "log10_rate_constant_per_s": {"rev-vdW-DF2": [0.6, 2.8, 4.3], "r²SCAN+rVV10": [-1.4, 1.1, 2.9], "optB88-vdW": [-0.3, 2.0, 3.7], "RPBE": [0.0, 2.3, 3.9], "range": [2.0, 1.7, 1.4], "range_without_RPBE": [2.0, 1.7, 1.4]}}, "from_the_gas": {"about": "Of an ideal gas that is trapped at every collision, and then either leaves or takes this step, on 15 sites a nm².", "collisions_per_site_and_s_at_10_Pa": [16000.0, 14000.0, 13000.0], "log10_chance_per_collision": {"rev-vdW-DF2": [-4.4, -4.3, -4.2], "r²SCAN+rVV10": [-2.1, -2.4, -2.6], "optB88-vdW": [-5.5, -5.2, -5.0], "RPBE": [-14.1, -12.3, -11.0], "range": [12.0, 9.9, 8.4], "range_without_RPBE": [3.4, 2.8, 2.4]}}}, "in_rev-vdW-DF2": {"apart": {"HCN*": "C to 1 Co; N to 1 Co and 1 Si", "CH*": "C to 2 Co and 2 Si", "N*": "N to 1 Co and 2 Si"}, "along_the_path": {"before": {"eV_against_the_top_on_the_structures_mesh": -0.61, "parting_C1–N3_Å": 1.42, "bonded": "C to 2 Co; N to 2 Co and 2 Si"}, "top": {"eV_against_the_top_on_the_structures_mesh": 0.0, "parting_C1–N3_Å": 1.92, "bonded": "C to 2 Co and 1 Si; N to 2 Co and 2 Si"}, "after": {"eV_against_the_top_on_the_structures_mesh": -0.72, "parting_C1–N3_Å": 2.78, "bonded": "C to 2 Co and 1 Si; N to 2 Co and 2 Si"}}, "at_the_top": {"bonds_to_the_slab_Å": {"C1–Co(s)": [1.83, 1.96], "C1–Si(s)": [2.16], "N3–Si(s)": [1.76, 1.83], "N3–Co(s)": [2.09, 2.19]}, "own_bonds_Å": {"C1–H2": 1.09}, "bader_charge_e": -2.15, "bader_charges_e": {"C1": -0.53, "H2": 0.1, "N3": -1.71}, "work_function_eV": {"clean": 4.79, "with_it": 4.72}, "d_band_centre_of_the_bonded_atoms_when_clean_eV": -1.15, "largest_move_of_a_slab_atom_Å": 0.34, "wavenumbers_cm-1": "460i 268 395 418 585 628 731 916 3054", "structure_Å": "C1 0.00 0.00 0.94; H2 -0.22 0.40 1.94; N3 1.44 1.19 0.50; Co(s) -0.20 0.95 -0.76; Si(s) -1.87 -0.58 0.02; Co(s) 0.35 -1.51 -0.04; Si(s) 1.98 -0.04 -0.75; Si(s) 1.38 2.91 0.12; Co(s) 3.53 1.60 -0.04"}}, "notes": ["No barrier was sought between the gas and its adsorbed state."], "notes_on_the_results": {"doubts": ["N* has a moment, but r²SCAN+rVV10 would make the whole slab a magnet. So that method ran without spin, and its energy includes rev-vdW-DF2's change with spin, of -0.01 eV."]}, "run_times": ["a search for a fragment's poses with the learned potential PET-MAD (99 atoms): 241 s on 16 vCPUs (AMD EPYC).", "a search for a step's saddles with the learned potential PET-MAD (99 atoms): 1,312 s on 16 vCPUs (AMD EPYC).", "rev-vdW-DF2 search for a saddle and its ends in our DFT code, with the learned potential PET-MAD choosing the steps (99 atoms): 846 s on 16 vCPUs (AMD EPYC).", "rev-vdW-DF2 relaxation of a slab in our DFT code (96 atoms): 26 s on 16 vCPUs (AMD EPYC).", "rev-vdW-DF2 single point on a slab in our DFT code, with a search for lower electronic states, 3 runs (96 to 99 atoms): 20 to 536 s each on 16 vCPUs (AMD EPYC).", "r²SCAN+rVV10 single point on a slab in our DFT code, with a search for lower electronic states, 2 runs (96 to 99 atoms): 140 to 209 s each on 16 vCPUs (AMD EPYC).", "optB88-vdW single point on a slab in our DFT code, with a search for lower electronic states, 2 runs (96 to 99 atoms): 38 to 63 s each on 16 vCPUs (AMD EPYC).", "RPBE single point on a slab in our DFT code, with a search for lower electronic states, 2 runs (96 to 99 atoms): 33 to 60 s each on 16 vCPUs (AMD EPYC).", "searches for saddles and their ends with a learned potential, and not DFT (99 atoms): 15 s on one shared H100.", "rev-vdW-DF2 force constants of an adsorbate by finite differences in our DFT code (99 atoms): 337 s on 16 vCPUs (AMD EPYC)."]}